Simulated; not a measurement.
{"formula": "LaTiO3", "space_group": "Pnma", "property": "barrier to an ion's migration", "of": {"ion": "O", "charge": -2, "mechanism": "interstitial", "path": "the easiest"}, "method": {"name": "r²SCAN+U (U = 1.4 eV on Ti) in a supercell, on paths from nudged elastic bands in the learned potential PET-OMat", "program": "The DFT code, with UPET 0.3.1 and ASE 3.30 for the paths", "known_error": "For insulators' own interstitials we have compared only four barriers with measurements, and plain r²SCAN was 0.2 to 0.4 eV too low for F in three fluorites, and 0.06 for Ag in AgBr; none of those tests was on a magnet."}, "notes": ["The barrier is the least energy, above the lowest form of one isolated interstitial, at which the hops that were found join into an endless path. The energy to make the interstitial, its binding to other defects, and zero-point motion are left out.", "Each energy has its own size correction, for the strain between the defect and its periodic copies, which the potential finds in a cell of 320 atoms.", "PET-OMat takes no spins as input, and learned mostly from parallel ones.", "An element's sites are numbered in the order in which the structure lists them.", "Fixed settings of the search for hops, unless a run says otherwise: BFGS relaxes the defect's forms to 0.015 eV/Å or for 150 steps, whichever comes first. A band starts with 5 to 9 images between its ends, and has springs of 1 eV/Å² and the improved tangent. FIRE moves it to 0.3 eV/Å or for 25 steps, and then, with its top image climbing and looser limits for the others, to 0.04 eV/Å or for 80 steps. A band that passes a resting place is split there. A top image that hasn't settled is then moved on its own, by BFGS. A hop is given up if its ends relax to other places, if over 0.12 eV/Å is left on its top image, or if an atom jumps over 2.2 Å between images. In a larger cell BFGS relaxes each form and saddle to 0.01 eV/Å or for 110 steps, with a saddle kept from moving along its band. Any band still running 120 minutes into the search is stopped, and so is any relaxation at 180 minutes.", "Fixed settings of DFT's correction of a hop: it takes up to 10 quasi-Newton steps, which start from the potential's force constants and move no atom over 0.2 Å. They end once the next is predicted to change the energy by under 0.02 eV, or 0.06 after the last that is allowed, and that change is added. A saddle whose first forces reach 0.15 eV/Å (rms) is also tested by a step off it, if any step is left.", "The remaining notes are on the crystal's structure and ground state.", "r²SCAN+U can choose the wrong magnetic order, or give one to a crystal that really has none.", "A U can give moments to a compound with one d electron that really has none, as it does the metal SrVO₃, and VO₂, whose ions really pair."], "caution": "Some of these results are doubtful; see the notes after them.", "values": {"barrier_eV": 0.24, "path_crosses_the_crystal": "along c", "hops_calculated_in_DFT": [{"between": "form A and form A", "atoms_move_by_Å": [1.48, 1.21, 0.85], "saddle_above_the_lowest_form_eV": 0.24}, {"between": "form A and form A", "atoms_move_by_Å": [1.48, 1.22, 0.85], "saddle_above_the_lowest_form_eV": 0.28}], "energy_above_the_lowest_form_eV": {"form A": 0.0, "form C": 0.0, "form B": 0.03, "form D": 0.09}, "neighbours_of_the_ion_that_moves_farthest": {"at_the_limiting_saddle": "2 Ti at 1.94 to 2.18 Å and 2 La at 2.27 to 2.44 Å", "nearest_other_atom_there": "O at 2.38 Å", "nearest_Ti_there_had_they_not_moved": "2.04 to 2.26 Å"}, "size_correction_in_the_barrier_eV": -0.01, "by_the_learned_potential_alone": {"barrier_eV": 0.31, "energies_along_the_limiting_hop_without_size_correction_eV": [0.0, 0.18, 0.32, 0.23, 0.1, 0.03, 0.01], "limiting_hop_bows_by_Å": 0.0}}, "structure": {"cell": {"a": 5.637, "b": 7.963, "c": 5.621}, "sites": [["La", "4c", 0.0517, 0.25, 0.4922], ["Ti", "4a", 0, 0, 0], ["O", "4c", 0.4907, 0.25, 0.585], ["O", "8d", 0.1999, 0.5424, 0.7093]], "relaxed_in": "r²SCAN+U (U = 1.4 eV on Ti)", "starting_structure": "a measured one from the Crystallography Open Database"}, "ground_state": {"method": "r²SCAN+U", "program": "dft", "energy_above_hull_meV_per_atom": 0, "magnetic_order": "antiferromagnetic"}, "notes_on_the_results": {"notes": ["The supercell has 80 atoms and repeats every 11.2 Å, with the crystal's lattice held. The interstitial is made by adding O²⁻, against a uniform background charge, so no polaron goes with it.", "The potential's own values, the hops' lengths and the size corrections come from structures that the learned potential PET-OMat relaxed and DFT didn't. The potential was trained on PBE, and has no notion of charge.", "As the potential relaxes it, without DFT, the interstitial can rest in several forms. Form A is a pair of O atoms 2.28 Å apart, in place of one on a site of O2. Form B, which is 0.02 eV higher, is a pair of O atoms 2.25 Å apart, in place of one on a site of O1. Form C, which is 0.03 eV higher, is a pair of O atoms 2.25 Å apart, in place of one on a site of O2. Form D, which is 0.09 eV higher, is a pair of O atoms 2.28 Å apart, in place of one on a site of O1.", "The supercell's net moment is 0.0 μB with the interstitial at rest, and 0.0 at the saddle. Each was started from one pattern of spins, and other states of the spins or orbitals, which weren't searched, could shift the barrier.", "On the potential's interstitial and saddle, r²SCAN+U found forces of 0.30 eV/Å (rms). Relaxing them in r²SCAN+U moved atoms by up to 0.11 Å. That took 3 steps for the interstitial and 2 steps for the saddle.", "By the potential alone, on structures that it relaxed and with its size corrections, joining hops into one network in the ac plane takes 0.05 eV more than its own easiest path.", "No barrier is given for all three directions, since the search in the learned potential failed to reach the saddle of a hop that may decide the barrier.", "In the supercell the potential has 0.32 eV for the saddle that limits its own easiest path, and on the same structures, with no atom moved, a second potential, MACE-MPA-0, has 0.24 eV.", "The search follows a limited number of forms and hops, and can miss a lower path. Of 33 candidate hops, 22 were followed to a saddle, and 10 of those proved to be several hops in a row.", "The remaining notes are on the crystal's structure and ground state.", "The lowest calculated mixture of competing phases rests on the fitted energy of Ti, with which that metal's compounds are usually off by 0.1 eV for each of its atoms, and seldom by over 0.3. Alloys and other metal-rich compounds of Ti are left out in r²SCAN+U, and one of them might lower the mixture."]}, "run_times": {"this_property": ["The learned potential PET-OMat, relaxations and nudged elastic bands for an interstitial's hops (81 atoms, at least 22 paths, minima and saddles relaxed again with 321 atoms): 24 min on 16 vCPUs (Intel Xeon).", "The learned potential PET-OMat, finite-difference Hessian to precondition DFT's steps, 6 runs (81 atoms): 50 to 62 s each on 4 vCPUs, summing to 5.5 min.", "r²SCAN+U single point, 21 runs (81 atoms, 1 k-point, spin-polarised, charged cell): 88 s to 2.3 min each on 4 vCPUs (AMD EPYC), summing to 38 min.", "Together these used 9.3 vCPU-hours."]}}